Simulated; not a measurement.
{"step": "H2O* + O* → 2 OH*", "face": "CoSi₂(110)", "about": "Part of a network of reactions for the thermal atomic layer deposition of CoSi2 on itself. The slab was cut from the crystal at rev-vdW-DF2's lattice (a = 5.349 Å), and is 7.6 Å thick, with its lowest 60% of atoms held and Co and Si outermost. In rev-vdW-DF2 its surface energy is 16% above that of the lowest face that was tried, (111), at chemical potentials midway between those of the film's equilibria with its two neighbouring solids. In rev-vdW-DF2's tests of this slab with Cl, CO and an adatom, a finer k-mesh than the energies' moved an energy of adsorption by up to 0.03 eV (1.8%), a wider cell (where the site was the same) by 0.02 eV (1.3%), and more held layers by 0.03 eV (1.8%), where the percentages are of those energies' mean size.", "method": "Plane-wave PAW DFT in our DFT code. rev-vdW-DF2 made the structures and vibrations, from starts that learned potentials proposed, and r²SCAN+rVV10, optB88-vdW and RPBE are single points on those structures. optB88-vdW is close kin to rev-vdW-DF2, so their agreement shows little, and RPBE has no dispersion, so it binds large fragments too weakly. A star marks what is adsorbed. Each fragment is alone in its cell on a clean face, where a film that grows is crowded and rough. Energies are electronic, with no zero-point energy unless they say so. The slab is Co30Si60, with its lowest 54 atoms held, in a cell of 1.21 nm² by 22.5 Å, with a dipole correction. Its k-mesh is 2×2 shifted for structures and 3×3 shifted for energies, which are extrapolated from a Gaussian smearing of 0.2 eV. Each energy had a search for lower electronic states. rev-vdW-DF2's also tested for a magnet, and the other methods have spin only where it found one. Wavenumbers are with the slab held still, so by the reduced mass the stretch of a bond to one of its atoms is too low, by up to about half where that atom is much the lighter. Reactants and products are each at their lowest found, and apart, from runs that aren't among those timed here. Atoms count as bonded within 1.22 times the sum of their covalent radii plus 0.1 Å, and hollows of different stacking aren't told apart.", "search": "The learned potential PET-MAD began 18 scans and 40 guesses with the bonds half made, and refined the lowest, which it also tried at 24 other places. Another learned potential climbed from 32 copies of the lowest tops. DFT tried 3 of the lowest paths, and a lower one may exist. Moves between sites and conformers are taken to be faster than the step. One calculator jumped between all these structures, which is the likely cause of any warning on its trajectory's energy.", "known_errors": ["Against 15 barriers of small molecules on Ru, Rh, Ir and NiAl, derived from measurements (three are those of functionals that match molecular beams, one of them RPBE), the mean absolute error was 0.41 eV (46% of the mean size) in rev-vdW-DF2, 0.50 (55%) in r²SCAN+rVV10, 0.35 (39%) in optB88-vdW and 0.16 (18%) in RPBE. On average rev-vdW-DF2 put the 7 from the gas 0.56 eV (77%) too low, the 5 splittings on the surface 0.29 eV (31%) too low and the 3 recombinations 0.28 eV (22%) too high. In rev-vdW-DF2, 29 differences between them of over 0.2 eV (0.87 on average) were 58% off, and 86% had the right sign. So rev-vdW-DF2 missed our pass mark (0.2 eV and 25%, with differences under 50% off and 85% right in sign). RPBE met it. Trends between faces are barely tested. No measured case had a halogen, a precursor or a large ligand, or was on Mo or a silicide.", "A random 162 steps were searched again on PET-MAD alone, about three times as hard and from another seed. In rev-vdW-DF2 its top was over 0.1 eV lower (about 14% of a typical barrier) in 24, and that much higher in 11. Only 10 of the lower ones were converged saddles that lead to the products, and those were at most 0.5 eV lower.", "As a test of the program alone, VASP made r²SCAN+rVV10 single points on the same structures for 1099 steps of smaller fragments without spin. Its barriers differed from our DFT code's by a mean 0.004 eV (0.6% of their mean size), and by at most 0.03."], "outcome": "The top is a saddle that was converged on DFT's forces, with a negative curvature along its mode. DFT relaxations from its two sides gave the structures before and after it. Those could stop at 0.05 eV/Å, so either may be a shelf and no true minimum.", "top_above_the_reactants_eV": {"rev-vdW-DF2": 0.11, "r²SCAN+rVV10": 0.16, "optB88-vdW": 0.16, "RPBE": 0.35, "range": "0.24 eV, 123% of their mean size (0.05 eV without RPBE)"}, "reaction_energy_eV": {"rev-vdW-DF2": -0.22, "r²SCAN+rVV10": -0.24, "optB88-vdW": -0.17, "RPBE": -0.04, "range": "0.20 eV, 119% of their mean size (0.07 eV without RPBE)", "signs": "agree"}, "rates": {"about": "By transition-state theory, at kT/h over the highest in free energy of the top and the two sides, with no tunnelling, diffusion or count of equivalent paths. Where two fragments meet, a constant is per site, and is to be multiplied by both coverages. The adsorbate's atoms vibrate harmonically on a rigid slab, with imaginary modes and those under 50 cm⁻¹ raised to that, which understates the entropy of what is loosely bound.", "°C": [200, 300, 400], "forward": {"rev-vdW-DF2_zero_point_change_to_the_top_eV": -0.1, "rev-vdW-DF2_prefactor_over_the_top_at_300_°C_per_s": "2.2e+11", "log10_rate_constant_per_s": {"rev-vdW-DF2": [11.3, 11.3, 11.3], "r²SCAN+rVV10": [10.8, 10.8, 10.9], "optB88-vdW": [10.8, 10.9, 10.9], "RPBE": [8.8, 9.2, 9.5], "range": [2.5, 2.1, 1.8], "range_without_RPBE": [0.5, 0.5, 0.4]}}, "backward": {"rev-vdW-DF2_zero_point_change_to_the_top_eV": -0.08, "rev-vdW-DF2_prefactor_over_the_top_at_300_°C_per_s": "1.8e+12", "log10_rate_constant_per_s": {"rev-vdW-DF2": [9.6, 10.0, 10.3], "r²SCAN+rVV10": [8.8, 9.4, 9.8], "optB88-vdW": [9.6, 10.1, 10.4], "RPBE": [9.0, 9.5, 9.9], "range": [0.8, 0.7, 0.6], "range_without_RPBE": [0.8, 0.7, 0.6]}}}, "in_rev-vdW-DF2": {"apart": {"H2O*": "O to 1 Co", "O*": "O to 2 Si", "OH*": "O to 2 Si"}, "along_the_path": {"before": {"eV_against_the_top_on_the_structures_mesh": -0.07, "parting_O1–H3_Å": 1.02, "forming_H3–O4_Å": 1.73, "bonded": "O to 1 Si; O to 2 Si"}, "top": {"eV_against_the_top_on_the_structures_mesh": 0.0, "parting_O1–H3_Å": 1.19, "forming_H3–O4_Å": 1.29, "bonded": "O to 1 Si; O to 2 Si"}, "after": {"eV_against_the_top_on_the_structures_mesh": -0.26, "parting_O1–H3_Å": 1.98, "forming_H3–O4_Å": 1.0, "bonded": "O to 1 Si; O to 2 Si"}}, "at_the_top": {"bonds_to_the_slab_Å": {"O1–Si(s)": [1.89], "O4–Si(s)": [1.78, 1.8]}, "own_bonds_Å": {"O1–H2": 0.98, "O1–H3": 1.19}, "bader_charge_e": -1.65, "bader_charges_e": {"O1": -1.3, "H2": 0.58, "H3": 0.62, "O4": -1.55}, "work_function_eV": {"clean": 5.09, "with_it": 4.69}, "largest_move_of_a_slab_atom_Å": 0.34, "wavenumbers_cm-1": "715i 151 209 366 396 424 466 726 849 1255 1495 3611", "structure_Å": "O1 0.00 0.00 1.51; H2 -0.49 -0.29 2.31; H3 -0.10 1.17 1.38; O4 -0.30 2.42 1.07; Si(s) -0.43 -1.00 -0.03; Si(s) -1.65 2.44 -0.10; Si(s) 0.92 3.24 0.04"}}, "run_times": ["a search for a fragment's poses with the learned potential PET-MAD (93 atoms): 227 s on 16 vCPUs (AMD EPYC).", "a search for a step's saddles with the learned potential PET-MAD (94 atoms): 3,057 s on 16 vCPUs (Intel Xeon).", "rev-vdW-DF2 search for a saddle and its ends in our DFT code, with the learned potential PET-MAD choosing the steps, 2 runs (94 atoms): 309 to 942 s each on 16 vCPUs (AMD EPYC, Intel Xeon).", "rev-vdW-DF2 relaxation of a slab in our DFT code (90 atoms): 25 s on 16 vCPUs (AMD EPYC).", "rev-vdW-DF2 single point on a slab in our DFT code, with a search for lower electronic states, 3 runs (90 to 94 atoms): 28 to 264 s each on 16 vCPUs (AMD EPYC).", "r²SCAN+rVV10 single point on a slab in our DFT code, with a search for lower electronic states, 2 runs (90 to 94 atoms): 203 to 234 s each on 16 vCPUs (Intel Xeon).", "optB88-vdW single point on a slab in our DFT code, with a search for lower electronic states, 2 runs (90 to 94 atoms): 46 to 141 s each on 16 vCPUs (Intel Xeon).", "RPBE single point on a slab in our DFT code, with a search for lower electronic states, 2 runs (90 to 94 atoms): 29 to 50 s each on 16 vCPUs (AMD EPYC, Intel Xeon).", "searches for saddles and their ends with a learned potential, and not DFT (94 atoms): 29 s on one shared H100.", "rev-vdW-DF2 force constants of an adsorbate by finite differences in our DFT code (94 atoms): 443 s on 16 vCPUs (Intel Xeon)."]}